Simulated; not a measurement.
{"material": "amorphous SiZnO₃ on InGaAs₂", "family": "amorphous insulators on silicon, germanium and other cubic channels", "design": {"channel": "InGaAs2", "host": "Si", "guest": "Zn", "share": 0.5, "nitrogen": 0}, "what": "one cell of amorphous SiZnO₃", "formula": "Zn25O75Si25", "method": "Quenched from the melt with the learned potential PET-MAD, which also gave the vibrations, and relaxed with its cell in r²SCAN (our DFT code). The gap with vibrations is from one snapshot, so its difference from the gap at rest is noisy. A gap is at Γ. It passes over one filled level for every 20 anions, and up to as many empty ones that are spread over fewer than ten atoms. The optical permittivity is from r²SCAN in VASP.", "check_against_measurements": {"summary": "This method failed its check, against internal photoemission from one group on 12 channels and photoemission from seven groups on silicon. Between channels, a change in the insulator's conduction edge over the channel's valence edge was 0.68 eV off (root mean square), where 0.5 was allowed and predicting no change gives 0.70. A change of insulator was 0.69 eV off for electrons, against 0.64, and 0.87 for holes, against 0.92. Without silica, both were about twice as far off as predicting no change. Against internal photoemission, the conduction edges of insulators other than silica lay 0.5 eV too low on silicon, on average, and 0.5 eV too high on germanium. Barriers for holes were 0.7 eV too high on average, and Al₂O₃'s and HfO₂'s on silicon 0.9 to 2.3 eV too high. Nine of the alloy channels weren't compared, SiGe among them. The channel's gap, which the barrier for electrons subtracts, is unchecked, as are the density, the permittivity and the bonds.", "properties": {}}, "caveats": ["By our own rule, a cell is partly crystallised if its cations' strongest Bragg peak is over half a perfect crystal's. Glassy ones have 0.15 to 0.4 of it, and some lie between.", "The hybrid's gaps of these glasses can miss those of real films by about 2 eV either way. Silica's is 9.9 eV against a measured 8.9 (Afanas'ev and Stesmans, 2000)."], "quench_ps": 13.8, "partly_crystallised": false, "density_g_cm3": 3.468, "optical_permittivity_zz": 2.651, "gap_ev": {"r2scan": 3.32, "hse06": 4.59, "dielectric_dependent_pbe0": 6.65, "dielectric_dependent_pbe0_with_vibrations": 6.326}, "cations": {"Si": {"anions_around": 4.0, "median_bond_angstrom": 1.626}, "Zn": {"anions_around": 3.84, "median_bond_angstrom": 1.969}}, "largest_force_left_ev_angstrom": 0.056, "structure_from_learned_potential": {"lattice_angstrom": [[11.961, 0.0, 0.0], [0.0, 11.961, 0.0], [0.0, 0.0, 11.961]], "sites_fractional": [["O", 0.8048, 0.83, 0.1491], ["O", 0.6236, 0.6993, 0.4748], ["Zn", 0.3681, 0.7609, 0.7371], ["O", 0.1013, 0.4946, 0.5464], ["Zn", 0.5704, 0.2916, 0.3324], ["O", 0.0089, 0.6883, 0.2722], ["O", 0.3059, 0.2167, 0.2433], ["Si", 0.5551, 0.9363, 0.6555], ["Si", 0.6303, 0.0953, 0.0928], ["O", 0.9132, 0.4845, 0.4449], ["O", 0.4646, 0.8328, 0.6385], ["O", 0.4934, 0.6564, 0.8396], ["Zn", 0.6316, 0.6277, 0.9168], ["Si", 0.9672, 0.7481, 0.3809], ["O", 0.6941, 0.487, 0.4298], ["Si", 0.5056, 0.9417, 0.0788], ["O", 0.8273, 0.765, 0.3708], ["Zn", 0.632, 0.5332, 0.1986], ["O", 0.5642, 0.9809, 0.7829], ["Si", 0.1551, 0.7617, 0.8611], ["O", 0.865, 0.056, 0.3598], ["O", 0.3536, 0.4886, 0.9036], ["O", 0.548, 0.2778, 0.6329], ["Si", 0.7421, 0.7925, 0.2632], ["O", 0.6674, 0.3082, 0.8195], ["O", 0.025, 0.9916, 0.2108], ["Si", 0.9799, 0.5518, 0.5406], ["O", 0.935, 0.3317, 0.9584], ["O", 0.3951, 0.8049, 0.388], ["O", 0.4168, 0.9765, 0.9821], ["O", 0.8416, 0.6392, 0.0564], ["Si", 0.5431, 0.3186, 0.7631], ["Zn", 0.4467, 0.3739, 0.5494], ["O", 0.2225, 0.96, 0.5484], ["O", 0.6006, 0.1772, 0.9918], ["O", 0.0356, 0.708, 0.8245], ["Si", 0.2054, 0.0402, 0.438], ["Zn", 0.9417, 0.0454, 0.805], ["O", 0.4254, 0.6507, 0.2457], ["O", 0.2956, 0.4114, 0.5901], ["Si", 0.8089, 0.7672, 0.0267], ["O", 0.7922, 0.0384, 0.8565], ["Zn", 0.7977, 0.3988, 0.9072], ["Zn", 0.1722, 0.9057, 0.2235], ["O", 0.6679, 0.8925, 0.3221], ["O", 0.3475, 0.6027, 0.6991], ["Zn", 0.3351, 0.5718, 0.5423], ["O", 0.3556, 0.6736, 0.0386], ["Zn", 0.0463, 0.0923, 0.0832], ["O", 0.22, 0.8287, 0.7602], ["Si", 0.866, 0.5248, 0.1257], ["O", 0.681, 0.9138, 0.6107], ["Si", 0.4261, 0.5492, 0.7951], ["Zn", 0.5408, 0.7595, 0.3503], ["O", 0.508, 0.4497, 0.7566], ["O", 0.8182, 0.3291, 0.3219], ["O", 0.2181, 0.0484, 0.1076], ["O", 0.6038, 0.3797, 0.2129], ["O", 0.2022, 0.5201, 0.0748], ["O", 0.8112, 0.5361, 0.2527], ["O", 0.2096, 0.3502, 0.4008], ["Zn", 0.1167, 0.6158, 0.1845], ["Si", 0.8006, 0.5935, 0.7195], ["O", 0.4903, 0.0216, 0.567], ["O", 0.975, 0.2688, 0.7585], ["O", 0.6981, 0.5779, 0.6329], ["Si", 0.9296, 0.7897, 0.8114], ["Zn", 0.8313, 0.206, 0.4288], ["O", 0.0062, 0.8777, 0.3963], ["O", 0.4298, 0.296, 0.4066], ["O", 0.0258, 0.1296, 0.9266], ["Zn", 0.565, 0.1524, 0.5348], ["Zn", 0.1181, 0.9396, 0.668], ["O", 0.996, 0.4976, 0.1341], ["Si", 0.8105, 0.4567, 0.3651], ["Si", 0.1774, 0.3815, 0.5316], ["Si", 0.2791, 0.5784, 0.982], ["O", 0.5591, 0.6023, 0.0689], ["O", 0.5185, 0.05, 0.1658], ["O", 0.9128, 0.5432, 0.6594], ["O", 0.8279, 0.7256, 0.7465], ["Zn", 0.707, 0.0486, 0.3163], ["O", 0.653, 0.6937, 0.2466], ["O", 0.502, 0.5241, 0.5234], ["Si", 0.9874, 0.0035, 0.3426], ["Zn", 0.6832, 0.9186, 0.8718], ["O", 0.2567, 0.9747, 0.3351], ["Si", 0.3198, 0.7095, 0.3229], ["Zn", 0.3744, 0.9059, 0.5142], ["O", 0.4397, 0.256, 0.8272], ["O", 0.8963, 0.8252, 0.9407], ["O", 0.0756, 0.0785, 0.4151], ["Zn", 0.0867, 0.3883, 0.0577], ["O", 0.6561, 0.1751, 0.4077], ["O", 0.6941, 0.7728, 0.9543], ["O", 0.1238, 0.2408, 0.1219], ["O", 0.1137, 0.278, 0.5877], ["O", 0.8961, 0.2218, 0.5653], ["O", 0.2198, 0.646, 0.8838], ["O", 0.4889, 0.8187, 0.1251], ["O", 0.0432, 0.086, 0.6772], ["Si", 0.024, 0.2622, 0.8842], ["Si", 0.6272, 0.5717, 0.517], ["Si", 0.463, 0.6833, 0.1174], ["O", 0.727, 0.1405, 0.1724], ["Zn", 0.7433, 0.3071, 0.1717], ["O", 0.2796, 0.1524, 0.4577], ["O", 0.9859, 0.6827, 0.4999], ["O", 0.6356, 0.9672, 0.0339], ["O", 0.3292, 0.2198, 0.0226], ["O", 0.2708, 0.6223, 0.4101], ["O", 0.1423, 0.3288, 0.9004], ["O", 0.2276, 0.7514, 0.231], ["Si", 0.0064, 0.2106, 0.6373], ["Si", 0.3038, 0.2549, 0.3726], ["O", 0.7592, 0.5402, 0.8381], ["O", 0.9753, 0.8965, 0.7452], ["Si", 0.2478, 0.1837, 0.1251], ["Zn", 0.7073, 0.1622, 0.8552], ["Zn", 0.7241, 0.8239, 0.4971], ["Zn", 0.4483, 0.1397, 0.9411], ["Zn", 0.2634, 0.941, 0.9958], ["Zn", 0.301, 0.322, 0.8947], ["O", 0.1508, 0.8422, 0.9697], ["O", 0.7807, 0.4325, 0.0712]]}, "structure_after_r2scan": {"lattice_angstrom": [[11.971, 0.007, 0.043], [0.007, 11.908, 0.054], [0.043, 0.054, 11.879]], "sites_fractional": [["O", 0.809, 0.836, 0.1417], ["O", 0.6281, 0.6975, 0.4665], ["Zn", 0.3741, 0.765, 0.743], ["O", 0.1024, 0.4975, 0.5423], ["Zn", 0.5768, 0.2949, 0.3335], ["O", 0.0123, 0.6871, 0.2739], ["O", 0.3114, 0.2111, 0.2467], ["Si", 0.5551, 0.9327, 0.6494], ["Si", 0.6265, 0.0956, 0.0924], ["O", 0.9107, 0.4775, 0.45], ["O", 0.4668, 0.8276, 0.6324], ["O", 0.4891, 0.6596, 0.8372], ["Zn", 0.6295, 0.6313, 0.9118], ["Si", 0.9668, 0.7481, 0.3811], ["O", 0.6923, 0.4825, 0.4268], ["Si", 0.5026, 0.9418, 0.0753], ["O", 0.829, 0.7691, 0.3646], ["Zn", 0.6378, 0.5323, 0.1872], ["O", 0.5615, 0.9757, 0.778], ["Si", 0.1505, 0.7576, 0.8654], ["O", 0.8663, 0.0555, 0.364], ["O", 0.3501, 0.4897, 0.9067], ["O", 0.5457, 0.279, 0.6345], ["Si", 0.7447, 0.7955, 0.2555], ["O", 0.6621, 0.313, 0.8211], ["O", 0.0271, 0.991, 0.2156], ["Si", 0.9782, 0.5489, 0.5416], ["O", 0.9123, 0.3125, 0.9617], ["O", 0.4001, 0.8034, 0.3824], ["O", 0.4138, 0.9756, 0.9778], ["O", 0.851, 0.6444, 0.0543], ["Si", 0.5384, 0.3214, 0.7643], ["Zn", 0.4458, 0.3767, 0.5497], ["O", 0.2255, 0.9584, 0.5543], ["O", 0.5978, 0.179, 0.9909], ["O", 0.0341, 0.7113, 0.8128], ["Si", 0.2061, 0.0408, 0.4448], ["Zn", 0.9425, 0.0461, 0.8046], ["O", 0.4251, 0.6464, 0.2414], ["O", 0.2949, 0.4134, 0.591], ["Si", 0.8118, 0.7703, 0.0207], ["O", 0.7918, 0.0425, 0.8538], ["Zn", 0.7919, 0.4012, 0.9072], ["Zn", 0.1777, 0.909, 0.2268], ["O", 0.6674, 0.8936, 0.3141], ["O", 0.3382, 0.6055, 0.7039], ["Zn", 0.3337, 0.5768, 0.5458], ["O", 0.3539, 0.6781, 0.0329], ["Zn", 0.0457, 0.089, 0.0864], ["O", 0.2249, 0.8254, 0.7699], ["Si", 0.8709, 0.5286, 0.1248], ["O", 0.682, 0.9126, 0.6053], ["Si", 0.4205, 0.5511, 0.7963], ["Zn", 0.5455, 0.7594, 0.3416], ["O", 0.5035, 0.4532, 0.7559], ["O", 0.8204, 0.3269, 0.3205], ["O", 0.2215, 0.042, 0.1105], ["O", 0.6069, 0.3794, 0.2093], ["O", 0.2154, 0.5143, 0.0937], ["O", 0.8193, 0.5382, 0.2544], ["O", 0.2165, 0.3526, 0.3983], ["Zn", 0.1234, 0.6169, 0.1903], ["Si", 0.7996, 0.5933, 0.7165], ["O", 0.4899, 0.0188, 0.5608], ["O", 0.9814, 0.2743, 0.7615], ["O", 0.6993, 0.5764, 0.6285], ["Si", 0.9277, 0.792, 0.8003], ["Zn", 0.8312, 0.2062, 0.4351], ["O", 0.0082, 0.8762, 0.4013], ["O", 0.4353, 0.2897, 0.4104], ["O", 0.0279, 0.1268, 0.9299], ["Zn", 0.5566, 0.1555, 0.5328], ["Zn", 0.1207, 0.9393, 0.673], ["O", 0.0001, 0.4968, 0.1294], ["Si", 0.8115, 0.4547, 0.3645], ["Si", 0.1791, 0.3843, 0.5288], ["Si", 0.277, 0.5762, 0.9899], ["O", 0.5561, 0.6014, 0.0625], ["O", 0.513, 0.0495, 0.1631], ["O", 0.9132, 0.5394, 0.6626], ["O", 0.8259, 0.7268, 0.7379], ["Zn", 0.709, 0.0497, 0.3191], ["O", 0.6589, 0.6943, 0.2354], ["O", 0.501, 0.527, 0.5234], ["Si", 0.9888, 0.0029, 0.3478], ["Zn", 0.6831, 0.922, 0.8675], ["O", 0.2603, 0.9757, 0.342], ["Si", 0.3232, 0.7085, 0.3204], ["Zn", 0.3756, 0.9044, 0.5072], ["O", 0.4329, 0.2597, 0.8282], ["O", 0.896, 0.8289, 0.9301], ["O", 0.0766, 0.0775, 0.4204], ["Zn", 0.0996, 0.3853, 0.0745], ["O", 0.659, 0.176, 0.4111], ["O", 0.6955, 0.7739, 0.9511], ["O", 0.125, 0.234, 0.1337], ["O", 0.1121, 0.281, 0.5827], ["O", 0.8968, 0.2152, 0.5727], ["O", 0.1976, 0.6355, 0.9009], ["O", 0.4875, 0.818, 0.1232], ["O", 0.0538, 0.0908, 0.6849], ["Si", 0.0164, 0.2612, 0.892], ["Si", 0.6274, 0.5705, 0.5131], ["Si", 0.4612, 0.6828, 0.1128], ["O", 0.724, 0.1395, 0.1714], ["Zn", 0.7473, 0.3065, 0.168], ["O", 0.2788, 0.1539, 0.4645], ["O", 0.9784, 0.6803, 0.5007], ["O", 0.633, 0.9681, 0.0314], ["O", 0.3254, 0.218, 0.0243], ["O", 0.272, 0.623, 0.41], ["O", 0.1318, 0.3331, 0.9162], ["O", 0.2309, 0.7536, 0.2299], ["Si", 0.0098, 0.2125, 0.6412], ["Si", 0.3083, 0.253, 0.3753], ["O", 0.7561, 0.5431, 0.837], ["O", 0.9708, 0.9, 0.7323], ["Si", 0.2493, 0.1773, 0.1307], ["Zn", 0.7097, 0.1685, 0.8567], ["Zn", 0.7269, 0.8217, 0.4933], ["Zn", 0.4456, 0.1409, 0.9405], ["Zn", 0.2608, 0.9361, 0.9914], ["Zn", 0.2929, 0.3231, 0.8994], ["O", 0.1429, 0.841, 0.9723], ["O", 0.7787, 0.442, 0.0725]]}, "run_times": ["r²SCAN and HSE06 on the channel's crystal in our DFT code (8 atoms): 279 s on 16 vCPUs (AMD EPYC).", "melt, quench and vibrations of the glass with PET-MAD, 6 runs (125 atoms): 3,108 to 3,259 s each on 4 vCPUs (AMD EPYC).", "r²SCAN relaxation of the glass in our DFT code, 6 runs (125 atoms): 172 to 608 s each on 16 vCPUs (AMD EPYC, Intel Xeon).", "levels of the glass in our DFT code, once with HSE06 and twice with dielectric-dependent PBE0, 6 runs (125 atoms): 510 to 662 s each on 16 vCPUs (AMD EPYC, Intel Xeon).", "melt and quench of the insulator on the channel with PET-MAD, 10 runs (270 atoms): 657 to 1,672 s each on 16 vCPUs (AMD EPYC, Intel Xeon).", "r²SCAN relaxation of the stack in our DFT code, 10 runs (270 atoms): 278 to 545 s each on 16 vCPUs (AMD EPYC, Intel Xeon)."]}